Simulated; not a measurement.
{"series": "O in place of the X (X is the site's own atom), at the dangling bond that H164 leaves in a stack of Si₃N₄ on the polar faces of Al₀.₂₅Ga₀.₇₅N, and in stacks of the same bonding, by the channel's share of Al", "what_changes": "the channel's share of Al", "about": "These values are gathered from the members' own records, and the series may have further members that aren't given here. A pair of members is compared in the methods that have both. The methods disagree on it if two put it in opposite orders, each by more than any stated margin, and it's otherwise too close to tell if one is within that margin. Signs are counted likewise. A percentage is null where the mean size is within the margin. Agreement between methods doesn't show that they're right.", "quantities": [{"quantity": "the energy that passivation takes up, in eV, with atoms exchanged with their elements and the Fermi level at mid-gap in the material that each member names", "methods_and_checks": [{"for": ["0%: a dangling bond on N, backed by three Ga, with GaN"], "about": "Plane-wave PAW DFT, with waves that fade out about a cutoff of 510 eV and end at 561, the one k-point (¼, ¼, ¼) and 0.01 eV of Gaussian smearing. The meta-GGA r²SCAN and the screened hybrid HSE06 each relaxed all the atoms, at a fixed lattice. The learned potential PET-MAD proposed the forms. Each defect is in its lowest held charge, and a group such as OH is whole unless a note says otherwise. A layer's band edges are calculated apart, in the same functional on a k-mesh, and lined up by the potential at its inner atoms. They are the bulk material's, and lack a thin layer's confinement, though a monolayer's are those of the lone sheet. A crystal's have r²SCAN's shift from spin–orbit coupling, which nothing else has, and a glass's lie in the tails of its bands. Against 10 measured activation energies of H₂'s reaction with dangling bonds and of the H's loss, with zero-point terms, HSE06 was 0.35 eV off on average (16% of their size). That missed our marks, but beat predicting no change between like cases. The others' mean misses were: HISS 0.36 eV (17%), r²SCAN 0.39 eV (18%). At the Si and Ge of a channel, its barriers counted from H₂ in the gas were on average 0.33 eV too low (21%), and its energies to free an H atom 0.48 eV too high (18%). Some of the measured barriers count from H₂ dissolved in the oxide, which could move that first error by 0.1 eV (6%) either way. Those are all in Si, SiGe, SiC or SiO₂, and no other material's, passivant's or step's energy was checked. r²SCAN's anharmonic X–H stretches were on average 2.6% from 12 measured ones, some of them on free surfaces. That failed our check, as it did no better between like cases than predicting no change. Against 10 measured levels of dangling bonds at Si and SiC under SiO₂, HSE06 was 0.58 eV off on average (28% of the gap). That failed our check, as it did no better between like cases than predicting no change. On Si its +1/0 levels were on average 0.31 eV too low (28%), and its 0/−1 levels 0.13 eV too high (12%). On SiC those of a C adatom over a second-layer C, which may not be the measured centre, were 2.01 eV too high (62%). On the hollow site, which was tried afterwards, its +1/0 level was 0.43 eV too low (13%), and its 0/−1 level 0.92 eV too high (28%). Against 46 measured levels of main-group defects in bulk crystals, placed in the middle of such stacks' channels, HSE06 gave a value for 43, and was 0.13 eV off on average (7% of the gap). That missed our marks, but beat predicting no change between like cases. Against 24 measured levels of transition metals placed likewise, HSE06 was 0.18 eV off on average (13% of the gap). That passed our check. Against 9 measured levels in insulators, which are less surely assigned, HSE06 gave a value for 7, and was 0.54 eV off on average (8% of the insulator's calculated gap), mostly too low. That missed our marks, but beat predicting no change between like cases. Against 36 measured valence offsets at insulators, HSE06 was 0.73 eV off on average (36% of their size), mostly too low. That missed our marks, but beat predicting no change between like cases. HSE06's isotropic hyperfine couplings were a median of 22% from 9 measured ones. That missed our marks, but beat predicting no change between like cases. For Si₃N₄ on the polar faces of GaN, the HSE06 barrier for holes from amorphous Si₃N₄ into GaN, at its (0001) face, is 0.10 eV (23%) over the median of 4 laboratories' measurements, which span 1.6 eV. For Si₃N₄ on the polar faces of GaN, the HSE06 barrier for holes from GaN into amorphous Si₃N₄, at its (000-1) face, is 0.51 eV (11% of the latter layer's calculated gap) under the median of 2 laboratories' measurements. At the nitride's K centre (a dangling bond on Si with three N behind it), HSE06 had the neutral's spin on that Si, as measured, at 6 of 6 sites, and the measured negative U at 2 of 6 sites (with no value at 1). The mean of its two levels was 1.22 eV too low (27% of the gap). This is no independent check. "}, {"for": ["25%: a dangling bond on N, backed by two Ga and one Al, with Al₀.₂₅Ga₀.₇₅N"], "about": "Plane-wave PAW DFT, with waves that fade out about a cutoff of 510 eV and end at 561, the one k-point (¼, ¼, ¼) and 0.01 eV of Gaussian smearing. The meta-GGA r²SCAN and the screened hybrid HSE06 each relaxed all the atoms, at a fixed lattice. The learned potential PET-MAD proposed the forms. Each defect is in its lowest held charge, and a group such as OH is whole unless a note says otherwise. A layer's band edges are calculated apart, in the same functional on a k-mesh, and lined up by the potential at its inner atoms. They are the bulk material's, and lack a thin layer's confinement, though a monolayer's are those of the lone sheet. A crystal's have r²SCAN's shift from spin–orbit coupling, which nothing else has, and a glass's lie in the tails of its bands. Against 10 measured activation energies of H₂'s reaction with dangling bonds and of the H's loss, with zero-point terms, HSE06 was 0.35 eV off on average (16% of their size). That missed our marks, but beat predicting no change between like cases. The others' mean misses were: HISS 0.36 eV (17%), r²SCAN 0.39 eV (18%). At the Si and Ge of a channel, its barriers counted from H₂ in the gas were on average 0.33 eV too low (21%), and its energies to free an H atom 0.48 eV too high (18%). Some of the measured barriers count from H₂ dissolved in the oxide, which could move that first error by 0.1 eV (6%) either way. Those are all in Si, SiGe, SiC or SiO₂, and no other material's, passivant's or step's energy was checked. r²SCAN's anharmonic X–H stretches were on average 2.6% from 12 measured ones, some of them on free surfaces. That failed our check, as it did no better between like cases than predicting no change. Against 10 measured levels of dangling bonds at Si and SiC under SiO₂, HSE06 was 0.58 eV off on average (28% of the gap). That failed our check, as it did no better between like cases than predicting no change. On Si its +1/0 levels were on average 0.31 eV too low (28%), and its 0/−1 levels 0.13 eV too high (12%). On SiC those of a C adatom over a second-layer C, which may not be the measured centre, were 2.01 eV too high (62%). On the hollow site, which was tried afterwards, its +1/0 level was 0.43 eV too low (13%), and its 0/−1 level 0.92 eV too high (28%). Against 46 measured levels of main-group defects in bulk crystals, placed in the middle of such stacks' channels, HSE06 gave a value for 43, and was 0.13 eV off on average (7% of the gap). That missed our marks, but beat predicting no change between like cases. Against 24 measured levels of transition metals placed likewise, HSE06 was 0.18 eV off on average (13% of the gap). That passed our check. Against 9 measured levels in insulators, which are less surely assigned, HSE06 gave a value for 7, and was 0.54 eV off on average (8% of the insulator's calculated gap), mostly too low. That missed our marks, but beat predicting no change between like cases. Against 36 measured valence offsets at insulators, HSE06 was 0.73 eV off on average (36% of their size), mostly too low. That missed our marks, but beat predicting no change between like cases. HSE06's isotropic hyperfine couplings were a median of 22% from 9 measured ones. That missed our marks, but beat predicting no change between like cases. For Si₃N₄ on the polar faces of Al₀.₂₅Ga₀.₇₅N, the HSE06 barrier for holes from Al₀.₂₅Ga₀.₇₅N into amorphous Si₃N₄, at its (0001) face, is 0.83 eV (19% of the latter layer's calculated gap) under one laboratory's measurement. For Si₃N₄ on the polar faces of Al₀.₂₅Ga₀.₇₅N, the HSE06 barrier for electrons from Al₀.₂₅Ga₀.₇₅N into amorphous Si₃N₄, at its (0001) face, is 0.70 eV (94%) over one laboratory's measurement. At the nitride's K centre (a dangling bond on Si with three N behind it), HSE06 had the neutral's spin on that Si, as measured, at 6 of 6 sites, and the measured negative U at 2 of 6 sites (with no value at 1). The mean of its two levels was 1.22 eV too low (27% of the gap). This is no independent check. "}], "members": [{"member": "0%: a dangling bond on N, backed by three Ga, with GaN", "note": "At mid-gap HSE06 has the charge −1 when bare, and 0 with the passivant. ", "HSE06": -4.29, "HISS": -4.37, "r²SCAN": -4.11}, {"member": "25%: a dangling bond on N, backed by two Ga and one Al, with Al₀.₂₅Ga₀.₇₅N", "note": "At mid-gap HSE06 has the charge −1 when bare, and 0 with the passivant.", "HSE06": -4.37, "HISS": -4.46, "r²SCAN": -4.19}], "agreement": {"margin": 0.05, "all methods": {"on_each_member's_sign": {"agree": 2, "disagree": 0}, "on_each_pair's_order": {"agree": 1, "disagree": 0}}, "HISS against HSE06": {"on_each_member's_sign": {"agree": 2, "disagree": 0}, "on_each_pair's_order": {"agree": 1, "disagree": 0}, "mean_difference": -0.085, "mean_absolute_difference_as_percent_of_the_mean_size": 2.0, "mean_absolute_difference_in_changes_between_members_as_percent_of_their_mean_size": 12.5}, "r²SCAN against HSE06": {"on_each_member's_sign": {"agree": 2, "disagree": 0}, "on_each_pair's_order": {"agree": 1, "disagree": 0}, "mean_difference": 0.18, "mean_absolute_difference_as_percent_of_the_mean_size": 4.2, "mean_absolute_difference_in_changes_between_members_as_percent_of_their_mean_size": 0.0}}}]}